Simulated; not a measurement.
{"formula": "BiRhSe", "space_group": "P2_13", "property": "point defect", "of": {"defect": "N on Se's site"}, "method": {"name": "r²SCAN supercell at one k-point, searched from several starting structures in PBEsol, corrected for its size, and set against HSE06's band edges", "program": "VASP 6.6.1, with our DFT code for the band edges and the permittivity, and pydefect 0.10.1 for the correction", "known_error": "Twenty-four acceptors' levels were 0.26 eV from measured ones on average, and mostly too deep; formation energies were 0.5 eV off for Schottky and Frenkel pairs, nearly all in halides, and a like calculation of neutral oxygen vacancies was 0.8 eV off."}, "notes": ["N₂ is taken as no richer than at 1000 K and 1 bar, and all else is at 0 K.", "The remaining notes are on the crystal's structure and ground state.", "The ground state's two gaps alone don't show whether spin–orbit coupling has inverted the bands.", "Without spin–orbit coupling, the gap in r²SCAN of a compound of Pb, Bi or Po can be far wider than the real one, as it is in PbTe and Bi₂Te₃.", "With spin–orbit coupling a gap in r²SCAN is usually too narrow, unless the bands are inverted, so it needn't be nearer the real one than the gap without."], "caution": "Some of these results are doubtful; see the notes after them.", "values": {"host_band_gap_eV": 0.7, "stable_charges": [1, 0, -1], "transition_levels": [{"charges": "+1/0", "above_valence_band_eV": 0.38, "below_conduction_band_eV": 0.33}, {"charges": "0/-1", "above_valence_band_eV": 0.53, "below_conduction_band_eV": 0.18}], "formation_energy_with_fermi_level_at_valence_band_top_eV": {"+1": 3.52, "0": 3.89, "-1": 4.42}, "formation_energy_with_fermi_level_in_mid_gap_eV": 3.87, "growth_for_these_energies": {"favours_the_defect": "most", "chemical_potentials_from_elements_at_0_K_eV": {"N": -1.03, "Se": -1.05}, "in_equilibrium_with": ["N₂ gas at 1000 K and 1 bar", "solid RhBi from the Materials Project"]}, "unpaired_electrons": {"+1": 0, "0": 1, "-1": 0}, "capture_of_a_carrier": {"charge_before": -1, "captures": "hole", "zero_phonon_line_eV": 0.53, "relaxation_energy_eV": 0.44, "mean_phonon_energy_meV": 9, "huang_rhys_factor": 51.2, "classical_barrier_to_nonradiative_capture_eV": 0.0, "emission_peak_if_radiative_eV": null, "emission_width_at_300_K_eV": null}}, "structure": {"cell": {"a": 6.34}, "sites": [["Bi", "4a", 0.3709, 0.3709, 0.3709], ["Rh", "4a", 0.0127, 0.0127, 0.0127], ["Se", "4a", 0.6219, 0.6219, 0.6219]], "relaxed_in": "r²SCAN", "starting_structure": "a calculated one from the Materials Project"}, "ground_state": {"method": "r²SCAN", "program": "our DFT code", "energy_above_hull_meV_per_atom": 0, "magnetic_order": "none"}, "notes_on_the_results": {"notes": ["Charges from +1 to −1 were calculated, in a supercell of 48 atoms whose images lie 11.0 Å apart. There, at one k-point, VASP relaxed seven defect structures with PBEsol, and then, with r²SCAN, the best at each charge that the defect held. A relaxation stops, often at its first step in the second functional, once it is predicted to gain under 4 meV more in the first or 8 meV in the second, and that gain is counted. One that runs out of steps may have up to 50 meV left. The size correction (after Kumagai and Oba) uses a static permittivity of 35.", "Aligned by the mean electrostatic potential, HSE06's valence-band top lies 0.23 eV below r²SCAN's, and its conduction-band bottom 0.03 eV above r²SCAN's, whose gap is 0.44 eV with the supercell's settings. These values leave out spin–orbit coupling, which narrows the ground state's gap by 0.11 eV. Unless it is said below, a deep level stays put while those edges move, so its depth changes by that edge's shift.", "At a charge of −1, it has 1 Bi at 2.30 Å and 3 Rh at 2.36 to 2.46 Å, where Se had 3 Rh at 2.56 Å and 1 Bi at 2.76 Å. At a charge of 0, with one unpaired electron and 67% of the atoms' spin on one N and one Rh, it has 2 Rh at 2.06 to 2.13 Å and 1 Bi at 2.36 Å, where Se had 3 Rh at 2.56 Å and 1 Bi at 2.76 Å, and lies 0.7 Å off the site. At a charge of +1, it has 2 Rh at 1.97 to 2.02 Å and 1 Bi at 2.43 Å, where Se had 3 Rh at 2.56 Å and 1 Bi at 2.76 Å, and lies 0.8 Å off the site.", "At a charge of −1 the defect can capture a hole from the valence-band top, which frees 0.53 eV. The atoms then move, by 5.9 amu^½ Å in mass-weighted distance, and give 0.44 eV to phonons, so the emission peaks at 0.09 eV. By the forces that set off that motion, the phonons' mean energy is 9 meV, and so the Huang–Rhys factor is 51. That makes the band 0.14 eV wide at half its height in the cold, and 0.36 eV at 300 K. The two states' parabolas cross 0.00 eV up, which is the classical barrier to capture without light. Any error in HSE06's gap passes into these energies. Stiff modes rule the phonons' mean energy, so the Huang–Rhys factor is a lower bound. By these energies so much of what the capture frees goes to phonons that it would hardly give light, so its peak and width are only for information. In our tests in GaN, this method's emission peaks were 0.15 to 0.9 eV too low.", "The charge 0 is stable by only 0.08 eV, which is within this method's error, so it may not be stable at all. Only the nearest neighbours are listed, so longer bonds may be left out."]}, "run_times": {"this_property": ["Our DFT code, HSE06 single point with band energies (12 atoms, 54 k-points, bands at 4 k-points): 3.2 min on 16 vCPUs (Intel Xeon).", "Our DFT code, HSE06 single point (12 atoms, 54 k-points): 29 s on 16 vCPUs (Intel Xeon).", "Our DFT code, r²SCAN single point with band energies (12 atoms, 5×5×5 k-mesh, bands at 4 k-points): 16 s on 4 vCPUs (Intel Xeon).", "Our DFT code, r²SCAN DFPT Γ-point phonons, permittivity and Born charges with their ground state (12 atoms, 250 k-points, 360-point k-mesh for the field's response in a reduced basis): 33 min on 16 vCPUs (Intel Xeon).", "pydefect, finite-size charge corrections, 7 runs: 2 s each on 4 vCPUs (AMD EPYC), summing to 14 s.", "Its runs, timed or not, include those on the perfect crystal, and any on an element, but not those behind its hull of competing phases."]}}